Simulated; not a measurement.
{"formula": "Fr2EuP2O7", "space_group": "C2/c", "property": "relaxed structure and formation energy", "method": {"name": "r²SCAN", "program": "dft", "known_error": "On oxides and halides in our tests, it missed measured formation enthalpies by 0.07 eV per atom and volumes by 1% on average."}, "notes": ["DFT took every step of the relaxation. No distortion of lower symmetry was looked for, except any that an order of spins or orbitals brings, so the crystal may be unstable against one.", "The values with spin–orbit coupling rest on a further run, with no atom moved and the spins started along c. All the others leave it out.", "The hull is built from a list of measured and predicted phases of these elements, in the same method. Most of those were relaxed by a learned potential and then loosely by DFT, which in a few left the potential's cell as it was.", "A label such as O1 counts that element's sites, in the structure's order.", "Nearly all the compounds of Fr from which the hull is built are copies of like elements' compounds, so a missing competing phase is likelier than usual.", "r²SCAN can make the volume of a compound of divalent Eu 5% too small.", "Francium has no stable isotope, so this crystal is radioactive.", "Its two gaps alone don't show whether spin–orbit coupling has inverted the bands.", "With spin–orbit coupling a gap in r²SCAN is usually too narrow, unless the bands are inverted, so it needn't be nearer the real one than the gap without.", "r²SCAN can choose the wrong magnetic order, or give one to a crystal that really has none."], "caution": "Some of these results are doubtful; see the notes after them.", "values": {"formation_energy_eV_per_atom": -2.651, "energy_above_hull_meV_per_atom": 0, "band_gap_eV": 0.53, "gap_is_direct": true, "least_direct_gap_eV": 0.53, "density_g_per_cm3": 5.98, "volume_Å3_per_atom": 17.85, "magnetic_order": "ferromagnetic", "kind_of_order_is_decided_in_this_method": false, "net_moment_μB_per_formula_unit": 7.0, "formation_energy_with_spin_orbit_eV_per_atom": -2.65, "band_gap_with_spin_orbit_eV": 0.24, "dimensions_of_bonding": 3, "is_polar": false, "nearest_neighbours_Å": {"P–O": 1.52, "Eu–O": 2.5, "Fr–O": 3.12}, "neighbours": {"Fr": "10 O at 3.12 to 3.58 Å [2 more O at 3.73 to 3.82 Å]", "Eu": "6 O (2 at 2.50, 2 at 2.51 and 2 at 2.55 Å) [EuO₆ octahedron, angles 84 to 96°]", "P": "4 O (3 at 1.52 and 1 at 1.63 Å)", "O1": "2 P at 1.63 Å (143° apart) and 2 Fr at 3.30 Å", "O2, O3 and O4": "1 P at 1.52 Å, 1 Eu at 2.50 to 2.55 Å and 3 Fr at 3.12 to 3.58 Å"}, "shortest_distances_of_other_pairs_Å": {"Fr–P": 3.57}, "lowest_mixture_of_other_formulas": [{"formula": "Fr4P2O7", "space_group": "P6_3/mmc", "share_of_atoms": 0.463, "formation_energy_eV_per_atom": -2.352, "structure_is_by_analogy": true}, {"formula": "Eu5(PO4)4", "space_group": "P-1", "share_of_atoms": 0.417, "formation_energy_eV_per_atom": -3.07, "structure_is_by_analogy": true}, {"formula": "FrPO3", "space_group": "P2_1/c", "share_of_atoms": 0.112, "formation_energy_eV_per_atom": -2.415, "structure_is_by_analogy": true}, {"formula": "Fr3P11", "space_group": "Pbcn", "share_of_atoms": 0.008, "formation_energy_eV_per_atom": -0.391, "structure_is_by_analogy": true}], "energy_above_that_mixture_meV_per_atom": -8}, "structure": {"cell": {"a": 10.71, "b": 6.169, "c": 13.505, "beta": 106.21}, "sites": [["Fr", "8f", 0.1415, 0.23, 0.6665], ["Eu", "4c", 0.25, 0.25, 0], ["P", "8f", 0.0381, 0.2646, 0.3691], ["O", "4e", 0, 0.1796, 0.25], ["O", "8f", 0.091, 0.2832, 0.1046], ["O", "8f", 0.1084, 0.4806, 0.374], ["O", "8f", 0.1235, 0.0806, 0.4252]], "relaxed_in": "r²SCAN", "before_relaxation": {"source": "a guess, made by putting other elements into another crystal's structure, with its cell estimated from like compounds, by learned potentials and a fit to DFT's volumes", "space_group": "C2/c", "cell": {"a": 10.709, "b": 6.15, "c": 13.776, "beta": 105.86}, "sites": [["Fr", "8f", 0.1418, 0.2297, 0.6656], ["Eu", "4c", 0.25, 0.25, 0], ["P", "8f", 0.0369, 0.2639, 0.3686], ["O", "4e", 0, 0.1835, 0.25], ["O", "8f", 0.0935, 0.2821, 0.1058], ["O", "8f", 0.1088, 0.4821, 0.3766], ["O", "8f", 0.1219, 0.0761, 0.423]]}}, "notes_on_the_results": {"notes": ["The lowest orders that were compared lie within 1 meV per magnetic atom of each other, so in this method the crystal would order only below about 10 K, if at all, unless other pairs of spins couple more strongly.", "Through its 6 O, Eu shares corners with 6 P. Through its 4 O, P shares corners with 3 Eu and 1 P (P–O–P 143°). That count leaves out Fr.", "The formation energy is relative to bcc Fr (a calculated form, as the solid has never been made), distorted bcc Eu (antiferromagnetic in r²SCAN), black P (measured enthalpies usually start from red P or else from white P, which lies higher) and O₂ molecules.", "Another structure of this formula, one built by analogy with a form of Cs₂CaP₂O₇, in space group Cm, lies 10 meV per atom above the crystal.", "The relaxed crystal is itself among the listed phases, one built by analogy with a form of Cs₂SrP₂O₇.", "Going by its formulas, the lowest mixture of competing phases holds more trivalent Eu than the crystal does. r²SCAN binds that ion too weakly, and so puts the crystal too low against that mixture.", "The magnetic order is undecided, since the lowest states are too close to rank with confidence.", "The gap depends on the order: in r²SCAN and on the same k-points, another state, with opposed spins and no net moment, has a gap that is 0.07 eV wider.", "The band gap is direct, at Γ. Both edges of the gap belong to the majority spin. The valence bands are as high at the zone-boundary point k = (1, 0, 0), to within 0.01 eV. r²SCAN puts europium's filled 4f states too high, so the real gap may be much wider than r²SCAN's. Here k is in the reciprocal axes of the conventional cell."]}, "run_times": {"relaxation_and_ground_state": ["r²SCAN single point, 20 runs (spin-polarised): from 20 s (24 atoms, 50 k-points, light settings) to 2.4 min (48 atoms, 60 k-points) on 16 vCPUs (Intel Xeon), summing to 23 min.", "r²SCAN relaxation (24 atoms, 50 k-points, spin-polarised, 9 steps): 3.0 min on 16 vCPUs (Intel Xeon).", "r²SCAN single point with band energies, 3 runs (24 atoms, spin-polarised): from 34 s (32 k-points, bands at 12 k-points) to 2.3 min (120 k-points, bands at 105 k-points) on 16 vCPUs (Intel Xeon), summing to 4.1 min.", "r²SCAN+SOC single point with band energies, 2 runs (24 atoms, 32 k-points): 3.7 min (bands at 12 k-points) and 18 min (with a search for the band edges over many further k-points) on 16 vCPUs (Intel Xeon).", "Together these used 14 vCPU-hours."]}}